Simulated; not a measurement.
{"material": "P4₂/mnm IrO₂(110) on Fm-3m NdSb(100)", "family": "joints between two conductors", "design": {"substrate": "NdSb", "film": "IrO2", "fit": 1}, "method": "One abrupt interface between two stoichiometric slabs in vacuum, at 0 K, with the film strained to the substrate. Indices are on the axes of each space group's standard setting. Each crystal was relaxed beforehand in r²SCAN+rVV10 in VASP. The learned potential PET-MAD ranked its faces and endings, and with D3 chose the arrangement, and but for magnetic metals and some other magnets set the film's thinning and inner displacements and each slab's far face, which DFT holds as they are. r²SCAN+rVV10 in our DFT code (PAW, 480 eV, dipole correction) relaxed up to 6 Å on each side of the interface, and the same atoms of each slab alone, for up to three pairs of endings. The values are those of the pair with the highest work of separation less the cost of its two cuts, which is the potential's less what the bare slabs gain in DFT.", "check_against_measurements": {"summary": "The works were compared with published values for 30 pairs. The 6 pairs of solid elements, whose values rest on estimated surface energies, were 0.27 J/m² off (root mean square), but the 24 of a metal on a carbide, nitride or boride, mostly measured as liquid drops and then raised by 28% (the median by which the solid metals' calculated surface energies exceed their liquids' measured surface tensions), were 1.3 J/m² too high on average, and their differences hardly beat predicting none (1.15 against 1.26 J/m²). The work functions of 41 faces, nearly all of elements, were 0.31 eV off, and 0.11 eV too low on average. Works between other compounds, and the distance, are unchecked. About a fifth of the library was added after this comparison: most of its magnets, ordered alloys and semimetals, every crystal of over 24 atoms, and those with Pr, Nd or a noble gas.", "properties": {"work of separation": {"bar": "missed, with an error in a change of 1.18 J/m², against a bar of 0.45 and 1.44 for predicting no change", "least_change_taken_as_resolved": "1.45 J/m²"}, "contact potential": {"bar": "missed, with an error in a change of 0.41 eV, against a bar of 0.30 and 0.82 for predicting no change", "least_change_taken_as_resolved": "0.45 eV"}}}, "warnings": ["The 4f electrons of Nd are held in the core, as for a trivalent atom, by pslibrary's PAW files with an added f projector that was set by agreement with VASP.", "Nothing tests how far the two crystals would react in time, or whether this interface could be grown. Other faces, endings or oxygen contents can give very different values."], "caution": "Some of these results are doubtful; see the notes after them.", "substrate": {"formula": "NdSb", "space_group": "Fm-3m", "lattice_lengths_A": [6.386, 6.386, 6.386], "face": "(100)", "cells_in_the_ending": 1, "outer_planes_before_relaxing": "NdSb, NdSb at 3.2 Å", "on_the_relaxed_bare_face": "each element's outermost atom lies at a depth of 0.0 Å for Sb and 0.2 Å for Nd", "bare_work_function_eV": 3.98}, "film": {"formula": "IrO2", "space_group": "P4_2/mnm", "lattice_lengths_A": [4.47, 4.47, 3.159], "face": "(110)", "cells_in_the_ending": 1, "outer_planes_before_relaxing": "O, Ir₂O₂ at 1.2 Å, O at 2.4 Å", "on_the_relaxed_bare_face": "each element's outermost atom lies at a depth of 0.0 Å for O and 1.2 Å for Ir", "note": "The lattice lengths are the unstrained crystal's, and the bare levels the strained film's.", "bare_work_function_eV": 6.07}, "fit": "2 cells of IrO₂(110) on 2 of NdSb(100), with [1-10] along [001], in 40.8 Å² and 64 atoms; the film is strained by +1.1% and +1.0% in the plane and −0.3% along its normal", "values": {"work_of_separation_J_per_m2": 2.4, "shortest_distance_across_A": 2.27, "contact_potential_eV": 2.09}, "standard_errors": {}, "definitions": {"work_of_separation_J_per_m2": "The energy to part the interface into two relaxed slabs, with the film still strained.", "shortest_distance_across_A": "The shortest distance between an atom of the substrate and one of the film.", "contact_potential_eV": "The film's work function less the substrate's, on the bare faces that join."}, "search": ["the learned potential PET-MAD, with D3's dispersion, relaxed 32 placings, and has a work of separation of 2.61 J/m² for this one", "NdSb ends, before relaxing and in one cell of its face, in NdSb, NdSb at 3.2 Å", "IrO₂ ends, before relaxing and in one cell of its face, in O, Ir₂O₂ at 1.2 Å, O at 2.4 Å", "the potential has no spin, and was given La in place of Nd"], "other_endings": [], "bonding": "shortest distance across 2.27 Å (O–Nd, the film's atom first); contacts within 1.17 times their covalent radii and 0.7 Å of both atoms' shortest: O–Nd 12.3 per nm² at 2.27–2.52 Å, Ir–Sb 4.9 per nm² at 2.85–2.88 Å, Ir–Nd 4.9 per nm² at 2.93–2.95 Å", "structure": {"cell_A": [[4.516, 4.516, 0.0], [-4.516, 4.516, 0.0], [0.0, 0.0, 38.4]], "symbols": "Nd Sb Nd Sb Nd Sb Nd Sb Nd Sb Nd Sb Nd Sb Nd Sb O Ir Ir O O O O Ir Ir O O O O Ir Ir O O O O Ir Ir O O O O Ir Ir O O O O Ir Ir O O O O Ir Ir O O O O Ir Ir O O O", "substrate_atoms": 16, "positions_from_the_learned_potential_A": [[2.26, 2.28, 7.66], [-0.0, 0.02, 7.51], [-0.0, 0.01, 10.82], [2.25, 2.27, 10.84], [-2.28, 6.75, 13.95], [4.42, 4.52, 14.07], [-0.86, 7.63, 17.96], [-3.26, 5.16, 16.49], [-2.26, 2.28, 7.66], [-0.0, 4.53, 7.51], [-0.0, 4.53, 10.82], [-2.26, 2.27, 10.84], [2.18, 6.81, 14.3], [0.02, 4.49, 14.11], [-0.29, 3.65, 17.55], [2.04, 6.02, 17.83], [1.36, 7.59, 30.89], [-0.89, 5.34, 29.67], [2.5, 6.46, 29.76], [-0.62, 3.35, 29.8], [1.1, 5.06, 29.79], [1.36, 7.59, 28.51], [-0.94, 5.28, 27.76], [1.34, 7.56, 26.57], [0.21, 4.17, 26.57], [1.6, 5.57, 26.59], [-1.18, 2.78, 26.56], [-0.92, 5.3, 25.36], [1.34, 7.55, 24.61], [-0.92, 5.29, 23.42], [2.47, 6.43, 23.38], [-0.65, 3.31, 23.43], [1.07, 5.03, 23.39], [1.37, 7.63, 22.18], [-1.03, 5.21, 21.48], [1.31, 7.45, 20.1], [0.2, 4.16, 20.31], [1.57, 5.53, 20.57], [-1.19, 2.77, 20.01], [-0.95, 5.32, 18.98], [3.62, 5.33, 30.89], [1.37, 3.08, 29.67], [0.24, 8.72, 29.76], [-2.88, 5.61, 29.8], [-1.16, 7.32, 29.79], [3.62, 5.33, 28.51], [1.32, 3.02, 27.76], [3.6, 5.3, 26.57], [-2.05, 6.43, 26.57], [-0.65, 7.82, 26.59], [-3.44, 5.04, 26.56], [1.34, 3.04, 25.36], [3.6, 5.3, 24.61], [1.33, 3.04, 23.42], [0.22, 8.69, 23.38], [-2.91, 5.56, 23.43], [-1.18, 7.29, 23.39], [3.67, 5.33, 22.17], [1.25, 2.94, 21.48], [3.49, 5.27, 20.1], [-2.17, 6.3, 20.27], [-0.73, 7.74, 20.28], [-3.53, 4.94, 19.91], [1.37, 3.01, 18.99]], "relaxed_positions_A": [[2.26, 2.28, 7.66], [-0.0, 0.02, 7.51], [-0.0, 0.01, 10.82], [2.25, 2.27, 10.84], [-2.26, 6.72, 13.89], [4.39, 4.51, 14.07], [-0.85, 7.67, 17.78], [-3.23, 5.2, 16.45], [-2.26, 2.28, 7.66], [-0.0, 4.53, 7.51], [-0.0, 4.53, 10.82], [-2.26, 2.27, 10.84], [2.17, 6.83, 14.16], [0.04, 4.48, 14.0], [-0.11, 3.88, 17.2], [2.22, 6.24, 17.57], [1.32, 7.58, 30.68], [-0.93, 5.32, 29.46], [2.46, 6.45, 29.55], [-0.66, 3.34, 29.59], [1.06, 5.05, 29.58], [1.32, 7.57, 28.3], [-0.98, 5.27, 27.55], [1.3, 7.55, 26.36], [0.17, 4.16, 26.36], [1.56, 5.55, 26.38], [-1.22, 2.77, 26.35], [-0.96, 5.29, 25.15], [1.3, 7.54, 24.4], [-0.96, 5.28, 23.21], [2.43, 6.42, 23.18], [-0.69, 3.3, 23.23], [1.03, 5.02, 23.19], [1.31, 7.6, 22.0], [-1.01, 5.25, 21.27], [1.32, 7.5, 19.96], [0.18, 4.18, 20.1], [1.56, 5.55, 20.25], [-1.21, 2.78, 20.1], [-0.94, 5.35, 18.77], [3.58, 5.32, 30.68], [1.33, 3.07, 29.46], [0.2, 8.71, 29.55], [-2.92, 5.59, 29.59], [-1.2, 7.31, 29.58], [3.58, 5.32, 28.3], [1.28, 3.01, 27.55], [3.56, 5.29, 26.36], [-2.09, 6.42, 26.36], [-0.69, 7.81, 26.38], [-3.48, 5.02, 26.35], [1.3, 3.03, 25.15], [3.56, 5.29, 24.4], [1.3, 3.03, 23.21], [0.17, 8.67, 23.2], [-2.95, 5.55, 23.23], [-1.22, 7.28, 23.2], [3.61, 5.29, 22.0], [1.26, 2.98, 21.27], [3.51, 5.31, 19.97], [-2.16, 6.35, 20.08], [-0.73, 7.78, 20.05], [-3.52, 4.98, 19.85], [1.36, 3.05, 18.78]], "largest_force_eV_per_A": 0.046}, "notes_on_the_results": {"warnings": ["NdSb has few states at its Fermi level, which its faces, strain or doping can therefore move, and it's calculated without spin–orbit coupling.", "The joined cell has rearranged, moving an atom of Sb in NdSb by 2.0 Å, and another search could end elsewhere."]}, "run_times": ["structure search with the learned potential PET-MAD and D3 (64 atoms): 181 s on 16 vCPUs (AMD EPYC).", "r²SCAN+rVV10 relaxation of a slab in our DFT code, 3 runs (16 to 64 atoms): 45 to 340 s each on 16 vCPUs (AMD EPYC).", "r²SCAN+rVV10 single point of a slab in our DFT code (64 atoms): 233 s on 60 vCPUs (Intel Xeon).", "r²SCAN+rVV10 single point of a slab in our DFT code, 2 runs (16 to 48 atoms): 36 to 104 s each on 16 vCPUs (AMD EPYC)."]}